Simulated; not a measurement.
{"formula": "Rb2PdI2Br4", "space_group": "I4/mmm", "property": "Seebeck coefficient against doping and temperature", "of": {"carriers": "holes"}, "method": {"name": "Boltzmann equation at a constant relaxation time, on HSE06's bands with spin–orbit coupling, as our own script fitted them to its levels and r²SCAN's", "program": "The DFT code and BoltzTraP2 26.3.1", "known_error": "In our tests on 16 doped crystals with gaps under 1 eV in r²SCAN, it missed 66 measured coefficients by 20 μV/K in the median, and nine in ten by under 70."}, "notes": ["BoltzTraP2 interpolated the bands from 234 k-points that symmetry leaves distinct, and misses further points near the edges by about 1 meV.", "Each mass is that of one parabolic band with as many holes and the same conductivity or Seebeck coefficient. Those are of the holes alone, and count the undoped crystal's own among them.", "The values without an axis are for grains of all orientations side by side.", "While one sign of carrier conducts, the coefficient depends on how the relaxation time changes with energy, and not on its length. The second set of values has scattering in proportion to the density of states, which in doped crystals missed measurements by more, nearly always falling short, and sometimes had the wrong sign.", "Doping only moves the Fermi level in the static crystal's bands, which is crude at 10²¹ per cm³. Phonon drag and polarons are left out, and whether the crystal can be so doped or so heated isn't calculated.", "The remaining notes are on the crystal's structure and ground state.", "With spin–orbit coupling a gap in r²SCAN+rVV10 is usually too narrow, so it needn't be nearer the real one than the gap without."], "caution": "Some of these results are doubtful; see the notes after them.", "structure": {"cell": {"a": 8.266, "c": 8.796}, "sites": [["Rb", "4d", 0, 0.5, 0.25], ["Pd", "2a", 0, 0, 0], ["I", "4e", 0, 0, 0.3364], ["Br", "8h", 0.2101, 0.2101, 0]], "relaxed_in": "r²SCAN+rVV10", "starting_structure": "a measured one from the Crystallography Open Database"}, "values": {"net_doping_per_cm3": [1e+18, 1e+19, 1e+20, 1e+21], "seebeck_coefficient_microvolt_per_K": {"300 K": [504, 312, 155, 70], "600 K": [645, 451, 266, 116], "900 K": [-43, 496, 325, 148]}, "seebeck_coefficient_with_scattering_by_density_of_states_microvolt_per_K": {"300 K": [421, 228, 72, 39], "600 K": [531, 342, 162, 63], "900 K": [-407, 345, 231, 97]}, "seebeck_coefficient_by_axis_microvolt_per_K": {"a": {"300 K": [494, 301, 144, 56], "600 K": [626, 430, 245, 94], "900 K": [489, 488, 297, 118]}, "c": {"300 K": [518, 325, 168, 81], "600 K": [664, 472, 286, 132], "900 K": [-218, 503, 346, 167]}}, "conductivity_over_relaxation_time_1e18_per_ohm_m_s": {"300 K": [0.026, 0.26, 2.3, 20], "600 K": [0.022, 0.22, 2.1, 19], "900 K": [0.05, 0.2, 1.9, 18]}, "conductivity_over_relaxation_time_by_axis_1e18_per_ohm_m_s": {"a": {"300 K": [0.022, 0.22, 1.9, 13], "600 K": [0.017, 0.17, 1.6, 12], "900 K": [0.019, 0.13, 1.3, 10]}, "c": {"300 K": [0.034, 0.34, 3.3, 34], "600 K": [0.033, 0.33, 3.3, 34], "900 K": [0.11, 0.34, 3.3, 32]}}, "undoped_seebeck_coefficient_microvolt_per_K": {"600 K": -607, "900 K": -449}, "undoped_seebeck_coefficient_with_scattering_by_density_of_states_microvolt_per_K": {"600 K": -730, "900 K": -518}, "undoped_seebeck_coefficient_by_axis_microvolt_per_K": {"a": {"600 K": 110, "900 K": 118}, "c": {"600 K": -726, "900 K": -525}}, "undoped_conductivity_over_relaxation_time_1e18_per_ohm_m_s": {"600 K": 0.0022, "900 K": 0.072}, "undoped_conductivity_over_relaxation_time_by_axis_1e18_per_ohm_m_s": {"a": {"600 K": 0.00047, "900 K": 0.013}, "c": {"600 K": 0.0057, "900 K": 0.19}}, "undoped_carriers_of_each_sign_per_cm3": {"600 K": 1.5e+16, "900 K": 5.1e+17}, "fermi_level_below_the_valence_band_top_eV": {"300 K": [-0.08, -0.02, 0.06, 0.21], "600 K": [-0.24, -0.12, 0.01, 0.19], "900 K": [-0.41, -0.25, -0.06, 0.16]}, "conductivity_mass_in_electron_masses": {"300 K": [1.1, 1.1, 1.2, 1.4], "600 K": [1.3, 1.3, 1.3, 1.5], "900 K": [1.4, 1.4, 1.4, 1.6]}, "seebeck_mass_in_electron_masses": {"300 K": [1.1, 1.1, 1.4, 2.4], "600 K": [1.7, 1.7, 1.8, 2.2], "900 K": [1.9, 1.9, 1.9, 2.0]}, "highest_power_factor_over_relaxation_time_1e10_W_per_m_K2_s": {"300 K": 10, "600 K": 26, "900 K": 39}, "doping_at_that_power_factor_per_cm3": {"300 K": 9e+20, "600 K": 8e+20, "900 K": 9e+20}, "seebeck_coefficient_at_that_power_factor_microvolt_per_K": {"300 K": 76, "600 K": 130, "900 K": 159}, "with_a_coefficient_of_at_least_100_microvolt_per_K": {"highest_power_factor_over_relaxation_time_1e10_W_per_m_K2_s": {"300 K": 9.1}, "doping_at_that_power_factor_per_cm3": {"300 K": 4e+20}, "seebeck_coefficient_at_that_power_factor_microvolt_per_K": {"300 K": 100}}, "gap_of_these_bands_eV": 0.85}, "ground_state": {"method": "r²SCAN+rVV10", "program": "dft", "energy_above_hull_meV_per_atom": 7, "magnetic_order": "none"}, "notes_on_the_results": {"notes": ["The bands are r²SCAN's, corrected by a fit to HSE06's own levels at 37 k-points. Near the edges the fit misses a point that is left out of it by about 7 meV, on average.", "The bands have a gap of 0.85 eV, against a gap of 0.30 eV in r²SCAN with spin–orbit coupling. HSE06 was made self-consistent on a thin k-mesh, which can widen a narrow gap by about 0.05 eV.", "Within 0.3 eV of their top, the valence bands have maxima at Γ (one valley) and at Γ (one valley, 0.19 eV lower).", "The undoped crystal's own electrons and holes change the coefficient by 10 μV/K or more up to 10¹⁹ per cm³ at 900 K, and the second set's often at heavier doping and lower temperature too. Those values, of which some even have their sign reversed, hang on the gap, and on giving electrons and holes the same relaxation time.", "The undoped values hang on the gap, and the coefficient above all on the assumption that electrons and holes have the same relaxation time. At 600 K they hold only for a perfect crystal, since a real one's defects can outnumber so few carriers. At 300 K the gap is too wide for the sums to give them.", "The highest power factor is sought among the dopings of 10¹⁷ to 10²¹ per cm³ that give the coefficient the carriers' own sign, and leave the Fermi level within 0.5 eV of the gap. At 300 K its coefficient is under 100 μV/K in size, so the carriers' own conduction of heat would leave a poor thermoelectric.", "The remaining notes are on the crystal's structure and ground state.", "Its volume ends 6% smaller than in the measured structure from which it began, which is beyond the usual error.", "In r²SCAN+rVV10, a gap as narrow as this crystal's is often half the real one, or less."]}, "run_times": {"this_property": ["r²SCAN single point, 2 runs (9 atoms): 8 s (32 k-points) and 11 s (5×5×5 k-mesh) on 4 vCPUs (AMD EPYC).", "r²SCAN single point with band energies, 2 runs (9 atoms, 72 k-points): 10 s (bands at 10 k-points) and 24 s (bands at 57 k-points) on 4 vCPUs (AMD EPYC).", "r²SCAN+SOC single point with band energies, 7 runs (9 atoms, 4×4×4 k-mesh): from 8 s (bands at 5 k-points) to 28 s (bands at 87 k-points) on 16 vCPUs (AMD EPYC), summing to 1.9 min.", "Gaussian-process model of a hybrid's correction to the bands, 3 runs: 1 to 2 s each on 4 vCPUs (AMD EPYC), summing to 4 s.", "HSE06+SOC single point with band energies, 2 runs (9 atoms, 16 k-points, light settings): 82 s (bands at 14 k-points) and 2.1 min (bands at 18 k-points) on 16 vCPUs (AMD EPYC).", "BoltzTraP2, band interpolation and Boltzmann transport (9 atoms, 7 bands, 234 irreducible k-points): 7 s on 4 vCPUs (AMD EPYC).", "BoltzTraP2, band interpolation and search for valleys (9 atoms, 7 bands, 234 irreducible k-points): 5 s on 4 vCPUs (AMD EPYC).", "Together these used 91 vCPU-minutes."]}}